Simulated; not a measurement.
{"formula": "Cr5Si3", "space_group": "I4/mcm", "property": "a calculation that gave no result", "of": {"calculation": "quasi-harmonic phonons", "settings": {"functional": "r2SCAN", "axes": true}}, "method": {"name": "quasi-harmonic phonons, for the crystal as relaxed in r²SCAN", "program": "dft"}, "notes": ["The remaining notes are on the crystal's structure and ground state.", "A real form can lie above another if it is made at high pressure or temperature. DFT can also misrank two forms, as r²SCAN puts rutile above anatase, and hcp Co above bcc.", "r²SCAN puts the magnetic metals Cr, Fe and Co too low in energy beside many of their compounds, so one that has been made can seem unstable, most of all where that element is among its competing phases.", "r²SCAN can give a metal moments that are too large, or that the real one lacks, and can choose the wrong order."], "caution": "Some of these results are doubtful; see the notes after them.", "structure": {"cell": {"a": 9.172, "c": 4.637}, "sites": [["Cr", "4b", 0, 0.5, 0.25], ["Cr", "16k", 0.078, 0.2262, 0], ["Si", "4a", 0, 0, 0.25], ["Si", "8h", 0.1647, 0.6647, 0]], "relaxed_in": "r²SCAN", "starting_structure": "a measured one from the Crystallography Open Database"}, "ground_state": {"method": "r²SCAN", "program": "dft", "energy_above_hull_meV_per_atom": 26, "magnetic_order": "antiferromagnetic"}, "notes_on_the_results": {"notes": ["The expansion isn't settled, since in at least one of its runs a moment ended 0.4 μB from its value in the relaxed crystal, because either the moments are delicate or that run settled in another magnetic state.", "The remaining notes are on the crystal's structure and ground state.", "The crystal lies 26 meV per atom above another structure of this formula, one built by analogy with a form of Mn₅Si₃, in space group P6_3/mcm.", "In its magnetic order, a distortion strains the crystal by up to 0.6% and shifts atoms by up to 0.04 Å, which is averaged out in the structure that is given."]}, "run_times": {"this_calculation": ["The learned potential PET-OMat, relaxation, and quasi-harmonic phonons in supercells (16-atom unit cell): 2.6 min on 4 vCPUs (AMD EPYC).", "r²SCAN single point (16 atoms, 192 k-points, spin-polarised): 23 s on 16 vCPUs (AMD EPYC).", "r²SCAN single point, 55 runs (spin-polarised): from 13 s (16 atoms, 192 k-points) to 2.5 min (32 atoms, 72 k-points) on 16 vCPUs (AMD EPYC), summing to 74 min.", "Together these used 20 vCPU-hours."]}}